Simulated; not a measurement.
{"formula": "Cs6PbCl8", "space_group": "R-3", "property": "refractive index and optical absorption", "method": {"name": "r²SCAN with spin–orbit coupling, by independent particles, with the shift that would give HSE06's gap without the coupling, and without excitons, local fields or phonons", "program": "dft", "known_error": "In our tests it missed 15 measured gaps of compounds of Tl, Pb or Bi by 0.4 eV on average, mostly too low, and eight refractive indices were 4% too high."}, "notes": ["Each transition is smeared by 0.1 eV, which limits how well an onset is placed.", "In our tests on five halides of Tl or Pb, HSE06's gap with the coupling was 0.4 to 1.0 eV narrower than the measured one.", "The remaining notes are on the crystal's structure and ground state.", "Without spin–orbit coupling, the gap in r²SCAN+rVV10 of a halide of Tl or Pb is typically about 10% too narrow.", "With spin–orbit coupling a gap in r²SCAN+rVV10 is usually too narrow, so it needn't be nearer the real one than the gap without."], "structure": {"cell": {"a": 9.92, "c": 20.004}, "sites": [["Cs", "18f", 0.0168, 0.4079, 0.9174], ["Pb", "3a", 0, 0, 0], ["Cl", "6c", 0, 0, 0.3437], ["Cl", "18f", 0.0081, 0.2465, 0.0811]], "relaxed_in": "r²SCAN+rVV10", "starting_structure": "a calculated one from the Alexandria database"}, "values": {"refractive_index_at_long_wavelengths": 1.69, "electronic_permittivity": 2.87, "refractive_index_at_589_nm": 1.73, "refractive_index_at_589_nm_by_polarisation": {"across c": 1.73, "along c": 1.72}, "birefringence_at_long_wavelengths": 0.004, "birefringence_at_589_nm": 0.005, "abbe_number": 29, "onset_of_direct_absorption_at_1_per_μm_eV": 4.59, "onset_above_band_gap_eV": 0.03, "onset_of_direct_absorption_at_10_per_μm_eV": 4.59, "direct_absorption_at_589_nm_per_μm": 0, "efficiency_of_an_ideal_solar_cell_0.5_μm_thick_by_direct_absorption_percent": 0.0}, "ground_state": {"method": "r²SCAN+rVV10", "program": "dft", "energy_above_hull_meV_per_atom": 29, "magnetic_order": "none"}, "notes_on_the_results": {"notes": ["Every transition is moved up by 0.53 eV, which without the coupling would make the least direct gap 5.45 eV, as in HSE06. The coupling narrows r²SCAN's least direct gap by 0.86 eV, to 4.07 eV, which the shift makes 4.59 eV. It narrows r²SCAN's band gap by 0.89 eV, and the same change turns the 5.45 eV in HSE06 into 4.57 eV.", "Up to 12 eV, the mean ε₂, smoothed by 0.1 eV, has peaks of 3.2 at 5.9 eV, 3.0 at 7.2 eV, 2.6 at 8.8 eV and 2.7 at 10.5 eV.", "Without the coupling, by the same functional and shift, absorption would reach 1 per μm at 5.45 eV, which is at its band gap of 5.45 eV; the index at 589 nm would be 1.71; the Abbe number would be 33.5; a film's efficiency would be 0.0%."]}, "run_times": {"this_property": ["r²SCAN single point, 2 runs (15 atoms): 8 s (3×3×3 k-mesh) and 24 s (80 k-points) on 4 vCPUs (Intel Xeon).", "r²SCAN single point with band energies, 2 runs (15 atoms, 3×3×3 k-mesh): 20 s (bands at 39 k-points) and 25 s (bands at 53 k-points) on 16 vCPUs (Intel Xeon).", "HSE06 single point with band energies (15 atoms, 16 k-points, bands at 4 k-points): 51 s on 16 vCPUs (Intel Xeon).", "r²SCAN+SOC single point with band energies (15 atoms, 3×3×3 k-mesh, with a search for the band edges over many further k-points): 30 s on 16 vCPUs (Intel Xeon).", "r²SCAN+SOC single point with independent-particle optics (15 atoms, 3×3×3 k-mesh, 9×9×9 k-mesh for the optics, 316 bands): 14 min on 16 vCPUs (Intel Xeon).", "r²SCAN single point with independent-particle optics (15 atoms, 3×3×3 k-mesh, 9×9×9 k-mesh for the optics, 158 bands): 77 s on 16 vCPUs (Intel Xeon).", "r²SCAN single point with independent-particle optics (15 atoms, 50 k-points, 158 bands, k·p interpolation between the k-points): 72 s on 4 vCPUs (Intel Xeon).", "Together these used 4.8 vCPU-hours."]}}